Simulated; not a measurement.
{"formula": "Sr8Al7", "space_group": "P2_13", "property": "electric field gradients and quadrupole couplings", "method": {"name": "r²SCAN", "program": "dft", "known_error": "In our tests on 74 crystals, none a known magnet or with a U, 83 quadrupole couplings lay typically 10% from the measured ones, but small ones can be far off, and in four salts with nearly degenerate d orbitals Fe's Mössbauer splittings were mostly 1.6 to 3 times too large."}, "notes": ["The gradients are for atoms at rest. Vzz is the tensor's principal value of largest size. A coupling is the size of eQVzz/h, for the isotope's tabulated quadrupole moment Q (Stone, IAEA, INDC(NDS)-0833, 2021). A site's number counts its element's sites in the structure's order.", "The gradients are those of the magnetic state, whose order, uneven filling of the orbitals or slight distortion can give a site a gradient or an asymmetry that the structure's symmetry forbids. Where it makes a site's atoms differ, the largest is given. An NQR line leaves out the hyperfine field of that order, which would split it."], "caution": "Some of these results are doubtful; see the notes after them.", "values": {"sites": {"Sr1": {"Vzz_1e21_V_per_m2": -0.9, "asymmetry": 0.0, "isotope": "87Sr", "quadrupole_coupling_size_MHz": 6.66, "highest_NQR_line_MHz": 1.11}, "Sr2": {"Vzz_1e21_V_per_m2": -2.21, "asymmetry": 0.0, "isotope": "87Sr", "quadrupole_coupling_size_MHz": 16.3, "highest_NQR_line_MHz": 2.71}, "Sr3": {"Vzz_1e21_V_per_m2": -4.51, "asymmetry": 0.93, "isotope": "87Sr", "quadrupole_coupling_size_MHz": 33.3, "highest_NQR_line_MHz": 5.14}, "Sr4": {"Vzz_1e21_V_per_m2": 3.62, "asymmetry": 0.74, "isotope": "87Sr", "quadrupole_coupling_size_MHz": 26.7, "highest_NQR_line_MHz": 4.24}, "Al1": {"Vzz_1e21_V_per_m2": -1.04, "asymmetry": 0.0, "Vzz_axis": "along ⟨111⟩", "isotope": "27Al", "quadrupole_coupling_size_MHz": 3.67, "highest_NQR_line_MHz": 1.1}, "Al2": {"Vzz_1e21_V_per_m2": 1.66, "asymmetry": 0.41, "Vzz_axis": "at 85° to its shortest bond (to Al)", "isotope": "27Al", "quadrupole_coupling_size_MHz": 5.89, "highest_NQR_line_MHz": 1.71}, "Al3": {"Vzz_1e21_V_per_m2": -1.39, "asymmetry": 0.49, "Vzz_axis": "at 28° to its shortest bond (to Al)", "isotope": "27Al", "quadrupole_coupling_size_MHz": 4.94, "highest_NQR_line_MHz": 1.42}}}, "structure": {"cell": {"a": 12.759}, "sites": [["Sr", "4a", 0.065, 0.065, 0.065], ["Sr", "4a", 0.4366, 0.4366, 0.4366], ["Sr", "12b", 0.0467, 0.7719, 0.6877], ["Sr", "12b", 0.051, 0.7554, 0.1919], ["Al", "4a", 0.8193, 0.8193, 0.8193], ["Al", "12b", 0.0004, 0.3314, 0.0629], ["Al", "12b", 0.0052, 0.3263, 0.5583]], "relaxed_in": "r²SCAN", "starting_structure": "a calculated one from the Materials Project"}, "ground_state": {"method": "r²SCAN", "program": "dft", "energy_above_hull_meV_per_atom": 0, "magnetic_order": "ferromagnetic", "kind_of_order_is_decided_in_this_method": false}, "notes_on_the_results": {"notes": ["By Löwdin's projections, Al1's p orbital along the axis of Vzz holds 0.83 electrons, and the two across it 0.79 each on average; Al2's p orbital along the axis of Vzz holds 0.79 electrons, and the two across it 0.83 each on average; Al3's p orbital along the axis of Vzz holds 0.83 electrons, and the two across it 0.79 each on average. These counts move charge from anions to cations, so they compare only between sites with like neighbours, and to about 0.03 electron. In our tests an imbalance of under 0.2 electron followed the gradient poorly.", "At Sr1, Sr2, Sr3 and Sr4, a coarser mesh of k-points may change the gradient by up to a quarter, or by 0.04 × 10²¹ V/m² where it is small.", "Where the asymmetry is near 1, Vzz's sign and axis say little.", "The remaining notes are on the crystal's structure and ground state.", "The magnetic order is undecided, since a rougher run with opposed spins, which are slight within the atomic spheres, ended near or below parallel spins and wasn't followed up. DFT often gives a metal weak moments that the real one lacks, so this one's may not be real."]}, "run_times": {"this_property": ["r²SCAN single point with electric field gradients, 2 runs (60 atoms, spin-polarised): 3.0 min (32 k-points) and 5.4 min (54 k-points) on 16 vCPUs (AMD EPYC).", "r²SCAN single point (60 atoms, 54 k-points, spin-polarised): 5.1 min on 16 vCPUs (AMD EPYC).", "Together these used 3.6 vCPU-hours."]}}